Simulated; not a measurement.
{"formula": "CaPb2Cl6", "space_group": "P4_2/mnm", "property": "refractive index and optical absorption", "method": {"name": "r²SCAN+rVV10 by independent particles, moved to HSE06's gap, without excitons, local fields, phonons or spin–orbit coupling", "program": "dft", "known_error": "In our tests on 54 crystals with direct gaps over 1.2 eV, it missed the refractive index measured below the gap by 3% on average, while Abbe numbers were about a quarter too high, and absorption near the edge was often only half the measured."}, "notes": ["If p, d or f levels of Pb form a band edge, spin–orbit coupling mixes them, which can brighten a weak or forbidden transition, though not one that parity forbids, and can shrink the spread between polarisations.", "The onsets share the error of HSE06's gap. In our tests on 56 compounds of Tl, Pb or Bi, HSE06 without spin–orbit coupling missed the measured gap by 0.5 eV on average, and was usually too wide.", "If this is a halide perovskite, its gap with the coupling is far too narrow: in our tests by 0.5 eV with germanium, and in static cubic cells by 1.1 to 2.1 with tin and 1.5 with lead.", "The remaining notes are on the crystal's structure and ground state.", "Without spin–orbit coupling, the gap in r²SCAN+rVV10 of a halide of Tl or Pb is typically about 10% too narrow.", "With spin–orbit coupling a gap in r²SCAN+rVV10 is usually too narrow, so it needn't be nearer the real one than the gap without."], "caution": "Some of these results are doubtful; see the notes after them.", "values": {"refractive_index_at_long_wavelengths": 1.89, "electronic_permittivity": 3.55, "refractive_index_at_589_nm": 1.94, "refractive_index_at_589_nm_by_polarisation": {"across c": 1.92, "along c": 1.97}, "birefringence_at_long_wavelengths": 0.048, "birefringence_at_589_nm": 0.049, "abbe_number": 23, "onset_of_direct_absorption_at_1_per_μm_eV": 4.93, "onset_above_band_gap_eV": 0.28, "onset_of_direct_absorption_at_10_per_μm_eV": 5.09, "direct_absorption_at_589_nm_per_μm": 0, "efficiency_of_an_ideal_solar_cell_0.5_μm_thick_by_direct_absorption_percent": 0.0}, "structure": {"cell": {"a": 6.584, "c": 12.983}, "sites": [["Ca", "2a", 0, 0, 0], ["Pb", "4e", 0, 0, 0.3336], ["Cl", "4f", 0.2934, 0.2934, 0], ["Cl", "8j", 0.3078, 0.3078, 0.3407]], "relaxed_in": "r²SCAN+rVV10", "starting_structure": "a calculated one from the Alexandria database"}, "ground_state": {"method": "r²SCAN+rVV10", "program": "dft", "energy_above_hull_meV_per_atom": 62, "magnetic_order": "none"}, "notes_on_the_results": {"notes": ["Every transition is moved up by 0.55 eV, which makes the least direct gap 4.64 eV, as in HSE06. That is also its band gap.", "The transition across r²SCAN+rVV10's least direct gap, at Γ, is forbidden or nearly so: its Kane energy 2|p|²/m is under 0.01 eV. The first transition at that point whose mean Kane energy is 1 eV or more lies 0.59 eV higher.", "Some polarisation reaches 1 per μm at 4.89 eV, and at 5.08 eV all of them do, a spread of 0.19 eV. By axis, it is first reached at 4.89 eV across c and 5.08 eV along c.", "Up to 12 eV, the mean ε₂, smoothed by 0.1 eV, has peaks of 4.7 at 5.6 eV, 7.6 at 6.6 eV and 3.4 at 8.2 eV.", "Spin–orbit coupling, which is left out, narrows the least direct gap by 0.70 eV, and may move the onsets by as much."]}, "run_times": {"this_property": ["HSE06 single point with band energies (18 atoms, 8 k-points, bands at 3 k-points): 15 s on 16 vCPUs (AMD EPYC).", "r²SCAN+rVV10 single point with independent-particle optics (18 atoms, 36 k-points, 18-point k-mesh for the optics, 188 bands, k·p interpolation between the k-points): 2.2 min on 4 vCPUs (Intel Xeon).", "r²SCAN+rVV10 single point with independent-particle optics (18 atoms, 36 k-points, 1 k-point for the optics, 57 empty bands): 61 s on 4 vCPUs (Intel Xeon).", "Together these used 17 vCPU-minutes."]}}